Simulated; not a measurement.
{"material": "Cd(0001) on MoB(110) (α-MoB structure)", "family": "metal films on borides", "design": {"metal": "Cd(0001)", "substrate": "MoB(110)"}, "interface": "Cd(0001) on MoB(110) (α-MoB structure)", "metal_structure": "hcp", "model": "A clean film on a clean face, at 0 K. It is strained to a common cell with at least six of its atoms to a layer, and never to a smaller one or a multiple of that, even where the two lattices match, so it usually meets the face at many different sites. The work of adhesion is the work to part them, or twice the metal's surface energy if that is less. The contact angle follows from it by the Young–Dupré equation.", "method": "r²SCAN+rVV10 with PAW at 450 eV, in the DFT code. The learned potential PET-MAD searched for the face's reconstruction and the film's placing, and DFT relaxed the lowest that it found, with the ceramic's lower half held and the film's outer layers rigid. There is no dipole correction. Each material's crystal and surface energy, and an insulator's band edges, were calculated once beforehand, and aren't among this design's timed runs.", "check_against_measurements": {"summary": "The work of adhesion was compared with published wetting, mostly read at second hand (Samsonov 1973, Passerone 2006 and 2007, and others). Nearly all is of liquid drops, whose works were divided by 0.78, the median ratio of the liquids' measured tensions to the calculated surface energies. On 18 pairs, changes were 1.21 J/m² off, against 1.36 for predicting none. All 18 were calculated to wet fully, though 13 were measured at over 90°, perhaps on oxidised faces. Each value is then twice the metal's surface energy, whatever the substrate. With one disputed pair, Cu on TiB₂, the method is no better than predicting no change. The height is unchecked. Those pairs are all on TiB₂, ZrB₂ and HfB₂, so the other borides are unchecked, as are films of Sb, Bi and compounds.", "properties": {"work of adhesion": {"bar": "missed, with an error in a change of 1.21 J/m² where at most 0.45 was allowed, and 55% of signs right where 80% were needed", "least_change_taken_as_resolved": "1.3 J/m²"}}}, "caution": "Some of these results are doubtful; see the notes after them.", "work_of_adhesion_J_per_m2": 0.92, "work_to_part_J_per_m2": 1.96, "work_to_part_before_sides_relax_J_per_m2": 2.41, "work_to_part_by_PET_MAD_J_per_m2": 1.49, "given_back_as_sides_relax_J_per_m2": {"film": 0.29, "ceramic": 0.16}, "contact_angle_degrees": 0, "metal_surface_energy_J_per_m2": 0.46, "ceramic_surface_energy_mean_of_both_faces_J_per_m2": 3.14, "first_layer_above_highest_ceramic_atom_angstrom": 2.02, "first_layer_to_nearest_ceramic_atom": {"Cd–Mo": {"least_angstrom": 2.86, "mean_angstrom": 2.95, "film_atoms": 14, "film_atoms_near_the_least": 14, "near_means_within_angstrom": 0.35}, "Cd–B": {"least_angstrom": 2.37, "mean_angstrom": 2.7, "film_atoms": 14, "film_atoms_near_the_least": 8, "near_means_within_angstrom": 0.35}}, "in_the_top_angstrom_of_a_cell_of_the_bare_face": "4 B and 2 Mo", "area_angstrom2": 111.7, "film_principal_strains": [0.044, 0.0016], "angle_as_laid_between_film_shortest_in_plane_bond_and_face_shortest_repeat_degrees": 23.1, "k_mesh": [3, 3, 1], "crystals": ["MoB is indexed in I41/amd, with a = 3.111 Å, c = 16.931 Å, as DFT relaxed it. It started from the Crystallography Open Database's entry 9008953, which PET-MAD relaxed first."], "structure_relaxed_by_PET_MAD": {"cell_angstrom": [[-9.854, 4.259, 0.0], [-6.533, -8.517, 0.0], [0.0, 0.0, 28.942]], "elements": ["Mo", "Mo", "Mo", "Mo", "Mo", "Mo", "B", "B", "B", "B", "B", "B", "Mo", "Mo", "Mo", "Mo", "Mo", "Mo", "B", "B", "B", "B", "B", "B", "Mo", "Mo", "Mo", "Mo", "Mo", "Mo", "B", "B", "B", "B", "B", "B", "Mo", "Mo", "Mo", "Mo", "Mo", "Mo", "B", "B", "B", "B", "B", "B", "Mo", "Mo", "Mo", "Mo", "Mo", "Mo", "B", "B", "B", "B", "B", "B", "Mo", "Mo", "Mo", "Mo", "Mo", "Mo", "B", "B", "B", "B", "B", "B", "Mo", "Mo", "Mo", "Mo", "Mo", "Mo", "B", "B", "B", "B", "B", "B", "Mo", "Mo", "Mo", "Mo", "Mo", "Mo", "B", "B", "B", "B", "B", "B", "Cd", "Cd", "Cd", "Cd", "Cd", "Cd", "Cd", "Cd", "Cd", "Cd", "Cd", "Cd", "Cd", "Cd", "Cd", "Cd", "Cd", "Cd", "Cd", "Cd", "Cd", "Cd", "Cd", "Cd", "Cd", "Cd", "Cd", "Cd", "Cd", "Cd", "Cd", "Cd", "Cd", "Cd", "Cd", "Cd", "Cd", "Cd", "Cd", "Cd", "Cd", "Cd", "Cd", "Cd", "Cd", "Cd", "Cd", "Cd", "Cd", "Cd", "Cd", "Cd", "Cd", "Cd", "Cd", "Cd"], "positions_angstrom": [[-13.674, -1.283, 5.65], [-12.567, -5.542, 5.65], [-4.927, -1.283, 5.65], [-11.459, -2.976, 5.649], [-3.82, 1.282, 5.649], [-2.713, -2.976, 5.649], [-11.356, -0.66, 5.5], [-10.249, -4.918, 5.5], [-2.609, -0.66, 5.5], [-13.776, -3.6, 5.5], [-6.136, 0.658, 5.5], [-5.03, -3.6, 5.5], [-5.914, -7.217, 6.621], [-8.128, 1.3, 6.621], [-7.021, -2.958, 6.621], [-9.366, -1.301, 6.621], [-8.26, -5.56, 6.621], [-10.473, 2.958, 6.621], [-9.33, -3.583, 6.202], [-1.691, 0.676, 6.202], [-10.437, 0.676, 6.202], [-5.947, -4.935, 6.207], [-14.693, -4.935, 6.207], [-7.054, -0.676, 6.207], [-13.116, -3.427, 7.715], [-5.476, 0.832, 7.715], [-4.369, -3.427, 7.715], [-12.018, -0.833, 7.715], [-10.911, -5.091, 7.715], [-3.271, -0.833, 7.715], [-10.742, -2.796, 7.713], [-9.635, -7.054, 7.713], [-11.849, 1.463, 7.713], [-4.539, -5.722, 7.712], [-6.753, 2.795, 7.712], [-5.646, -1.463, 7.712], [-6.494, -5.098, 8.771], [-8.708, 3.42, 8.771], [-7.601, -0.839, 8.771], [-8.786, -3.42, 8.771], [-7.679, -7.679, 8.771], [-9.893, 0.839, 8.771], [-10.02, -1.468, 8.771], [-8.913, -5.726, 8.771], [-1.274, -1.468, 8.771], [-15.113, -2.791, 8.771], [-7.473, 1.468, 8.771], [-6.366, -2.791, 8.771], [-13.701, -1.294, 9.915], [-12.596, -5.555, 9.923], [-4.956, -1.29, 9.922], [-11.43, -2.968, 9.924], [-3.787, 1.298, 9.924], [-2.684, -2.964, 9.917], [-11.303, -0.665, 9.931], [-10.196, -4.921, 9.934], [-2.549, -0.66, 9.924], [-13.836, -3.6, 9.922], [-6.191, 0.661, 9.933], [-5.086, -3.595, 9.928], [-5.978, -7.223, 10.936], [-8.194, 1.29, 10.954], [-7.084, -2.964, 10.948], [-9.305, -1.297, 10.95], [-8.195, -5.55, 10.949], [-10.411, 2.962, 10.947], [-9.469, -3.599, 10.987], [-1.818, 0.667, 10.984], [-10.58, 0.662, 10.978], [-5.803, -4.92, 10.978], [-14.566, -4.928, 10.978], [-6.916, -0.664, 10.985], [-13.156, -3.429, 12.08], [-5.516, 0.839, 12.104], [-4.4, -3.406, 12.093], [-11.986, -0.841, 12.094], [-10.866, -5.103, 12.11], [-3.228, -0.83, 12.08], [-10.784, -2.803, 12.249], [-9.644, -7.043, 12.202], [-11.898, 1.458, 12.253], [-4.489, -5.717, 12.223], [-6.729, 2.78, 12.204], [-5.6, -1.456, 12.254], [-6.517, -5.1, 13.091], [-8.764, 3.404, 13.102], [-7.64, -0.849, 13.102], [-8.742, -3.416, 13.105], [-7.605, -7.675, 13.107], [-9.87, 0.826, 13.094], [-9.984, -1.483, 13.112], [-8.844, -5.727, 13.147], [-1.242, -1.487, 13.118], [-15.148, -2.78, 13.07], [-7.534, 1.464, 13.131], [-6.408, -2.774, 13.095], [-3.717, -1.9, 14.772], [-5.985, -0.182, 15.404], [-6.851, -3.084, 15.436], [-7.871, -5.915, 15.58], [-8.365, 1.4, 15.543], [-9.312, -1.479, 15.486], [-10.254, -4.42, 15.46], [-3.642, 1.047, 14.617], [-11.527, 0.44, 15.538], [-12.131, -2.404, 14.714], [-12.765, -5.285, 14.617], [-14.178, -0.433, 14.911], [-15.2, -3.126, 15.394], [-10.686, 3.274, 15.468], [-4.011, 0.659, 17.684], [-6.996, 0.459, 18.114], [-8.141, -2.382, 18.095], [-9.334, -5.179, 18.131], [-8.872, 2.894, 18.013], [-10.011, 0.086, 18.093], [-11.182, -2.636, 17.772], [-12.336, -5.399, 17.602], [-12.068, 2.498, 17.924], [-13.126, -0.25, 17.987], [-14.112, -2.994, 18.008], [-5.143, -2.095, 17.72], [-6.239, -4.863, 17.926], [-17.339, -3.346, 17.996], [-3.763, -1.025, 20.656], [-6.808, -1.329, 20.656], [-7.971, -4.067, 20.656], [-9.134, -6.804, 20.656], [-8.69, 1.104, 20.656], [-9.853, -1.633, 20.656], [-11.016, -4.371, 20.656], [-5.645, 1.409, 20.656], [-11.735, 0.8, 20.656], [-12.898, -1.937, 20.656], [-14.06, -4.675, 20.656], [-14.78, 0.496, 20.656], [-15.942, -2.242, 20.656], [-10.572, 3.538, 20.656], [-4.003, 0.699, 23.442], [-7.048, 0.395, 23.442], [-8.211, -2.343, 23.442], [-9.374, -5.081, 23.442], [-8.93, 2.828, 23.442], [-10.093, 0.09, 23.442], [-11.256, -2.647, 23.442], [-12.418, -5.385, 23.442], [-11.975, 2.524, 23.442], [-13.138, -0.214, 23.442], [-14.3, -2.951, 23.442], [-5.166, -2.039, 23.442], [-6.329, -4.777, 23.442], [-17.345, -3.256, 23.442]]}, "structure_relaxed_by_DFT": {"cell_angstrom": [[-9.854, 4.259, 0.0], [-6.533, -8.517, 0.0], [0.0, 0.0, 28.942]], "elements": ["Mo", "Mo", "Mo", "Mo", "Mo", "Mo", "B", "B", "B", "B", "B", "B", "Mo", "Mo", "Mo", "Mo", "Mo", "Mo", "B", "B", "B", "B", "B", "B", "Mo", "Mo", "Mo", "Mo", "Mo", "Mo", "B", "B", "B", "B", "B", "B", "Mo", "Mo", "Mo", "Mo", "Mo", "Mo", "B", "B", "B", "B", "B", "B", "Mo", "Mo", "Mo", "Mo", "Mo", "Mo", "B", "B", "B", "B", "B", "B", "Mo", "Mo", "Mo", "Mo", "Mo", "Mo", "B", "B", "B", "B", "B", "B", "Mo", "Mo", "Mo", "Mo", "Mo", "Mo", "B", "B", "B", "B", "B", "B", "Mo", "Mo", "Mo", "Mo", "Mo", "Mo", "B", "B", "B", "B", "B", "B", "Cd", "Cd", "Cd", "Cd", "Cd", "Cd", "Cd", "Cd", "Cd", "Cd", "Cd", "Cd", "Cd", "Cd", "Cd", "Cd", "Cd", "Cd", "Cd", "Cd", "Cd", "Cd", "Cd", "Cd", "Cd", "Cd", "Cd", "Cd", "Cd", "Cd", "Cd", "Cd", "Cd", "Cd", "Cd", "Cd", "Cd", "Cd", "Cd", "Cd", "Cd", "Cd", "Cd", "Cd", "Cd", "Cd", "Cd", "Cd", "Cd", "Cd", "Cd", "Cd", "Cd", "Cd", "Cd", "Cd"], "positions_angstrom": [[-13.674, -1.283, 5.65], [-12.567, -5.542, 5.65], [-4.927, -1.283, 5.65], [-11.459, -2.976, 5.649], [-3.82, 1.282, 5.649], [-2.713, -2.976, 5.649], [-11.356, -0.66, 5.5], [-10.249, -4.918, 5.5], [-2.609, -0.66, 5.5], [-13.776, -3.6, 5.5], [-6.136, 0.658, 5.5], [-5.03, -3.6, 5.5], [-5.914, -7.217, 6.621], [-8.128, 1.3, 6.621], [-7.021, -2.958, 6.621], [-9.366, -1.301, 6.621], [-8.26, -5.56, 6.621], [-10.473, 2.958, 6.621], [-9.33, -3.583, 6.202], [-1.691, 0.676, 6.202], [-10.437, 0.676, 6.202], [-5.947, -4.935, 6.207], [-14.693, -4.935, 6.207], [-7.054, -0.676, 6.207], [-13.116, -3.427, 7.715], [-5.476, 0.832, 7.715], [-4.369, -3.427, 7.715], [-12.018, -0.833, 7.715], [-10.911, -5.091, 7.715], [-3.271, -0.833, 7.715], [-10.742, -2.796, 7.713], [-9.635, -7.054, 7.713], [-11.849, 1.463, 7.713], [-4.539, -5.722, 7.712], [-6.753, 2.795, 7.712], [-5.646, -1.463, 7.712], [-6.494, -5.098, 8.771], [-8.708, 3.42, 8.771], [-7.601, -0.839, 8.771], [-8.786, -3.42, 8.771], [-7.679, -7.679, 8.771], [-9.893, 0.839, 8.771], [-10.02, -1.468, 8.771], [-8.913, -5.726, 8.771], [-1.274, -1.468, 8.771], [-15.113, -2.791, 8.771], [-7.473, 1.468, 8.771], [-6.366, -2.791, 8.771], [-13.7, -1.292, 9.906], [-12.592, -5.553, 9.908], [-4.952, -1.289, 9.907], [-11.437, -2.968, 9.908], [-3.794, 1.296, 9.907], [-2.692, -2.966, 9.906], [-11.313, -0.661, 9.914], [-10.2, -4.915, 9.916], [-2.554, -0.657, 9.911], [-13.833, -3.6, 9.91], [-6.187, 0.658, 9.913], [-5.082, -3.597, 9.914], [-5.962, -7.217, 10.937], [-8.176, 1.293, 10.947], [-7.068, -2.959, 10.936], [-9.326, -1.299, 10.94], [-8.214, -5.551, 10.947], [-10.427, 2.952, 10.937], [-9.472, -3.586, 10.974], [-1.825, 0.674, 10.976], [-10.587, 0.668, 10.966], [-5.805, -4.925, 10.969], [-14.561, -4.933, 10.974], [-6.916, -0.672, 10.972], [-13.184, -3.401, 12.057], [-5.551, 0.846, 12.072], [-4.429, -3.39, 12.07], [-11.963, -0.857, 12.072], [-10.838, -5.106, 12.081], [-3.208, -0.854, 12.053], [-10.787, -2.816, 12.254], [-9.642, -7.056, 12.186], [-11.92, 1.435, 12.282], [-4.476, -5.693, 12.258], [-6.744, 2.798, 12.182], [-5.59, -1.434, 12.279], [-6.524, -5.093, 13.071], [-8.779, 3.403, 13.094], [-7.652, -0.85, 13.079], [-8.742, -3.408, 13.083], [-7.611, -7.67, 13.096], [-9.874, 0.831, 13.062], [-9.99, -1.483, 13.095], [-8.85, -5.723, 13.141], [-1.251, -1.491, 13.101], [-15.15, -2.768, 13.081], [-7.533, 1.465, 13.125], [-6.407, -2.769, 13.076], [-3.76, -1.861, 14.767], [-6.017, -0.145, 15.339], [-6.834, -3.052, 15.4], [-7.864, -5.949, 15.526], [-8.412, 1.438, 15.499], [-9.344, -1.509, 15.45], [-10.275, -4.418, 15.388], [-3.698, 1.079, 14.523], [-11.575, 0.414, 15.388], [-12.201, -2.418, 14.71], [-12.746, -5.304, 14.529], [-14.252, -0.423, 14.933], [-15.188, -3.236, 15.402], [-10.761, 3.285, 15.442], [-3.96, 0.678, 17.585], [-6.991, 0.437, 18.041], [-8.148, -2.382, 18.053], [-9.295, -5.17, 18.04], [-8.86, 2.881, 18.004], [-10.009, 0.1, 17.993], [-11.2, -2.642, 17.761], [-12.349, -5.415, 17.519], [-12.033, 2.494, 17.896], [-13.112, -0.247, 17.87], [-14.137, -2.978, 17.992], [-5.149, -2.055, 17.705], [-6.245, -4.825, 17.884], [-17.278, -3.324, 17.972], [-3.738, -1.033, 20.57], [-6.783, -1.337, 20.57], [-7.946, -4.075, 20.57], [-9.109, -6.812, 20.57], [-8.665, 1.097, 20.57], [-9.828, -1.641, 20.57], [-10.991, -4.379, 20.57], [-5.62, 1.401, 20.57], [-11.71, 0.792, 20.57], [-12.873, -1.945, 20.57], [-14.036, -4.683, 20.57], [-14.755, 0.488, 20.57], [-15.918, -2.249, 20.57], [-10.547, 3.53, 20.57], [-3.978, 0.691, 23.355], [-7.023, 0.387, 23.355], [-8.186, -2.351, 23.355], [-9.349, -5.089, 23.355], [-8.905, 2.82, 23.355], [-10.068, 0.083, 23.355], [-11.231, -2.655, 23.355], [-12.393, -5.393, 23.355], [-11.95, 2.516, 23.355], [-13.113, -0.222, 23.355], [-14.275, -2.959, 23.355], [-5.141, -2.047, 23.355], [-6.304, -4.784, 23.355], [-17.32, -3.263, 23.355]]}, "work_of_adhesion_is_capped": "The calculated work to part is larger than the metal's own work of cohesion, so the work of adhesion is the latter. The work to part is the interface's, and a margin of under about 0.1 J/m² doesn't settle which would break first.", "notes_on_the_results": {"warnings": ["The first layer's atoms have moved sideways against one another by 0.9 Å in rms, so that layer has turned or rearranged under the rest of the film, and the results are for that structure. In PET-MAD this placing takes 1.49 J/m² to part, against a median of 1.46 for all 16.", "Relaxed from where they part, the two sides would give 2.06 J/m². The work to part is less, since a side lies lower when it's relaxed as it was first made."]}, "run_times": ["search of a film's placings with PET-MAD (152 atoms): 85 s on 16 vCPUs (AMD EPYC).", "r²SCAN+rVV10 relaxation of a slab, 5 runs (56 to 152 atoms): 88 to 724 s each on 16 vCPUs (AMD EPYC, Intel Xeon)."]}